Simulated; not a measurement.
{"formula": "K2OsO2(OH)4", "space_group": "I4/mmm", "property": "phonon spectrum", "method": {"name": "harmonic phonons by finite displacements in r²SCAN", "program": "Our DFT code for the forces and phonopy 4.13 for the interpolation, with our own scripts for the force constants and sums", "known_error": "In our tests of r²SCAN, 11 of 136 crystals with a measured structure had an imaginary mode, and in 7 crystals whose lowest mode was at 20i to 73i cm⁻¹, VASP's lay within 9 cm⁻¹ of it."}, "notes": ["The force constants are from frozen waves at 4 distinct wavevectors, on a superlattice that is at least 11 Å across.", "The LO–TO splitting is from Born charges and ε∞ found by perturbation theory in our DFT code with r²SCAN.", "The optical frequencies at Γ are without the shift of the longitudinal modes.", "The zone's boundary is listed only where a wave doubles the cell.", "The dispersion's lines are in the reciprocal axes of the conventional cell, and run from Γ up to the wave that doubles the primitive cell. A point with * is interpolated, which is least sure for the lowest branches, and can make a real mode imaginary. At ζ = 0 the longitudinal modes have their shift for that direction. A mode with * that lies below the lowest calculated one may be the interpolation's own error.", "A negative frequency is an imaginary one.", "Wavevectors q are in the reciprocal axes of the conventional cell.", "The values leave out spin–orbit coupling."], "caution": "Some of these results are doubtful; see the notes after them.", "values": {"has_imaginary_modes": true, "most_imaginary_frequency_cm-1": -960, "most_imaginary_at": "Γ", "highest_frequency_cm-1": 3872, "optical_frequencies_at_gamma_cm-1": [-960, -914, -876, -856, -856, -782, -782, -727, 55, 55, 116, 116, 141, 163, 189, 189, 192, 192, 220, 252, 331, 368, 368, 434, 434, 452, 555, 555, 569, 594, 761, 815, 3810, 3824, 3824, 3846], "highest_longitudinal_frequency_at_gamma_cm-1": 3849, "frequencies_at_zone_boundary_cm-1": {"q = (0, 0, 1)": [-957, -892, -879, -879, -835, -782, -782, -652, 79, 85, 85, 86, 86, 121, 121, 129, 129, 134, 190, 223, 249, 267, 267, 310, 393, 393, 434, 446, 446, 566, 566, 567, 599, 764, 828, 3811, 3826, 3826, 3872], "q = (1/2, 1/2, 0)": [-922, -916, -880, -852, -845, -772, -772, -733, 38, 44, 67, 98, 98, 121, 130, 131, 144, 151, 161, 211, 262, 310, 311, 321, 358, 371, 393, 430, 443, 542, 568, 575, 594, 760, 820, 3818, 3825, 3827, 3862], "q = (1/2, 0, 1/2)": [-898, -882, -880, -874, -861, -817, -732, -664, 47, 63, 76, 78, 91, 120, 131, 135, 155, 167, 182, 234, 266, 273, 292, 319, 369, 374, 377, 392, 508, 531, 561, 579, 591, 786, 814, 3812, 3824, 3833, 3849]}, "dispersion_cm-1": {"(ζ, 0, 0)": {"ζ = 0": [-960, -914, -876, -856, -856, -782, -733, -727, 0, 0, 0, 55, 55, 116, 141, 152, 163, 189, 189, 192, 220, 252, 294, 331, 368, 368, 434, 441, 452, 555, 569, 587, 594, 761, 815, 3810, 3824, 3846, 3849], "ζ = 1/2*": [-899, -897, -878, -871, -863, -828, -793, -661, 48, 62, 71, 83, 88, 121, 132, 139, 145, 156, 176, 219, 260, 280, 304, 316, 377, 380, 384, 388, 502, 529, 575, 582, 595, 762, 822, 3811, 3825, 3834, 3862], "ζ = 1": [-957, -892, -879, -879, -835, -782, -782, -652, 79, 85, 85, 86, 86, 121, 121, 129, 129, 134, 190, 223, 249, 267, 267, 310, 393, 393, 434, 446, 446, 566, 566, 567, 599, 764, 828, 3811, 3826, 3826, 3872]}, "(ζ, ζ, 0)": {"ζ = 0": [-960, -914, -876, -856, -856, -782, -733, -727, 0, 0, 0, 55, 55, 116, 141, 152, 163, 189, 189, 192, 220, 252, 294, 331, 368, 368, 434, 441, 452, 555, 569, 587, 594, 761, 815, 3810, 3824, 3846, 3849], "ζ = 1/4*": [-918, -909, -894, -851, -844, -836, -733, -714, 23, 41, 53, 77, 84, 109, 141, 144, 154, 162, 173, 200, 260, 278, 303, 320, 365, 369, 382, 436, 477, 548, 562, 585, 594, 761, 818, 3812, 3825, 3836, 3857], "ζ = 1/2": [-922, -916, -880, -852, -845, -772, -772, -733, 38, 44, 67, 98, 98, 121, 130, 131, 144, 151, 161, 211, 262, 310, 311, 321, 358, 371, 393, 430, 443, 542, 568, 575, 594, 760, 820, 3818, 3825, 3827, 3862]}, "(0, 0, ζ)": {"ζ = 0": [-960, -914, -856, -856, -782, -782, -727, -673, 0, 0, 0, 55, 55, 116, 116, 163, 166, 189, 189, 192, 192, 220, 252, 346, 368, 368, 434, 434, 452, 555, 555, 569, 594, 812, 815, 3810, 3824, 3824, 3846], "ζ = 5/12*": [-962, -914, -860, -860, -779, -779, -703, -694, 46, 46, 55, 67, 67, 126, 126, 150, 150, 157, 172, 216, 246, 249, 249, 335, 373, 373, 438, 438, 453, 557, 557, 569, 591, 795, 825, 3812, 3823, 3823, 3850], "ζ = 1/2*": [-962, -912, -862, -862, -778, -778, -723, -684, 53, 53, 62, 72, 72, 128, 128, 144, 144, 154, 175, 216, 245, 257, 257, 330, 376, 376, 439, 439, 451, 559, 559, 569, 592, 789, 827, 3812, 3823, 3823, 3853], "ζ = 1": [-957, -892, -879, -879, -835, -782, -782, -652, 79, 85, 85, 86, 86, 121, 121, 129, 129, 134, 190, 223, 249, 267, 267, 310, 393, 393, 434, 446, 446, 566, 566, 567, 599, 764, 828, 3811, 3826, 3826, 3872]}}, "density_of_states": {"bin_width_cm-1": 200, "percent_of_modes": [28, 20, 16, 3, 3, 0, 0, 0, 0, 0, 0, 0, 0, 0, 0, 0, 0, 0, 0, 10], "percent_imaginary": 20.5}, "mean_frequency_cm-1": null, "zero_point_energy_meV_per_atom": null, "vibrational_entropy_J_per_K_mol_atoms": null, "isochoric_heat_capacity_J_per_K_mol_atoms": null}, "structure": {"cell": {"a": 6.366, "c": 6.841}, "sites": [["K", "4d", 0, 0.5, 0.25], ["Os", "2a", 0, 0, 0], ["O", "4e", 0, 0, 0.2594], ["O", "8h", 0.2198, 0.2198, 0], ["H", "8h", 0.3261, 0.3261, 0]], "relaxed_in": "r²SCAN", "starting_structure": "a calculated one from the Materials Project"}, "ground_state": {"method": "r²SCAN", "program": "our DFT code", "energy_above_hull_meV_per_atom": 250, "magnetic_order": "none"}, "notes_on_the_results": {"notes": ["There are imaginary modes at 4 of the 4 wavevectors that were calculated. The lowest calculated mode is 960i cm⁻¹ at Γ. It has 82% of its kinetic energy on H and 18% on O, and moves the atoms mostly perpendicular to c. H moves furthest. So the crystal would distort at 0 K, unless zero-point motion prevents it. Heat can make such a structure stable, which harmonic phonons can't show.", "The sums over the modes don't count as values, since they need every mode to be real. With every imaginary mode, which is 20.5% of all, taken as a real one of the same size, the sums over the zone give a mean frequency of 781 cm⁻¹, a zero-point energy of 145.2 meV per atom, and at 298 K an entropy of 17.5 and a heat capacity of 15.4 J/(K·mol of atoms). The lowest gap in the spectrum runs from 508 to 529 cm⁻¹.", "The remaining notes are on the crystal's structure and ground state.", "In r²SCAN, a gap as narrow as this crystal's is often half the real one, or less."]}, "run_times": {"this_property": ["Our DFT code, r²SCAN single point (13 atoms, 8×8×8 k-mesh): 22 s on 4 vCPUs (Intel Xeon).", "Our DFT code, r²SCAN single point, 33 runs: from 11 s (13 atoms, 8×8×8 k-mesh) to 71 s (26 atoms, 256 k-points) on 16 vCPUs, summing to 20 min.", "Our DFT code, r²SCAN DFPT permittivity and Born charges with their ground state (13 atoms, 256 k-points, further k-points of its own for the field's response): 27 s on 16 vCPUs (Intel Xeon).", "phonopy, phonon spectrum and thermal properties from given force constants (13 atoms): 2 s on 4 vCPUs (AMD EPYC).", "phonopy, phonon density of states from given force constants (13 atoms): 1 s on 4 vCPUs (AMD EPYC).", "phonopy, phonon dispersion from given force constants (13 atoms): 2 s on 4 vCPUs (AMD EPYC).", "Together these used 5.6 vCPU-hours."]}}